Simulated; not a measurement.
{"formula": "GaCrTiO6", "space_group": "P4_2nm", "property": "electric field gradients and quadrupole couplings", "method": {"name": "r²SCAN+U (U = 1 eV on Cr and 1.4 eV on Ti)", "program": "dft", "known_error": "In our tests on 74 crystals, none a known magnet or with a U, 83 quadrupole couplings lay typically 10% from the measured ones, but small ones can be far off, and in four salts with nearly degenerate d orbitals Fe's Mössbauer splittings were mostly 1.6 to 3 times too large."}, "notes": ["The gradients are for atoms at rest. Vzz is the tensor's principal value of largest size. A coupling is the size of eQVzz/h, for the isotope's tabulated quadrupole moment Q (Stone, IAEA, INDC(NDS)-0833, 2021). A site's number counts its element's sites in the structure's order.", "The gradients are those of the magnetic state, whose order, uneven filling of the orbitals or slight distortion can give a site a gradient or an asymmetry that the structure's symmetry forbids. Where it makes a site's atoms differ, the largest is given. An NQR line leaves out the hyperfine field of that order, which would split it.", "The remaining notes are on the crystal's structure and ground state.", "r²SCAN+U can choose the wrong magnetic order, or give one to a crystal that really has none."], "caution": "Some of these results are doubtful; see the notes after them.", "values": {"sites": {"Ga": {"Vzz_1e21_V_per_m2": 2.2, "asymmetry": 0.96, "Vzz_axis": "at right angles to c", "isotope": "69Ga", "quadrupole_coupling_size_MHz": 9.08, "highest_NQR_line_MHz": 5.19}, "Cr": {"Vzz_1e21_V_per_m2": 5.61, "asymmetry": 0.12, "isotope": "53Cr", "quadrupole_coupling_size_MHz": 20.3, "highest_NQR_line_MHz": 10.2}, "Ti": {"Vzz_1e21_V_per_m2": 3.0, "asymmetry": 0.67, "isotope": "49Ti", "quadrupole_coupling_size_MHz": 17.9, "highest_NQR_line_MHz": 3.65}, "O1": {"Vzz_1e21_V_per_m2": 5.0, "asymmetry": 0.74, "isotope": "17O", "quadrupole_coupling_size_MHz": 3.09, "highest_NQR_line_MHz": 0.854}, "O2": {"Vzz_1e21_V_per_m2": -3.65, "asymmetry": 0.78, "isotope": "17O", "quadrupole_coupling_size_MHz": 2.26, "highest_NQR_line_MHz": 0.62}, "O3": {"Vzz_1e21_V_per_m2": 4.35, "asymmetry": 0.5, "isotope": "17O", "quadrupole_coupling_size_MHz": 2.69, "highest_NQR_line_MHz": 0.773}}}, "structure": {"cell": {"a": 4.483, "c": 8.843}, "sites": [["Ga", "2a", 0, 0, 0], ["Cr", "2a", 0, 0, 0.3315], ["Ti", "2a", 0, 0, 0.6604], ["O", "4c", 0.1941, 0.1941, 0.4967], ["O", "4c", 0.1948, 0.1948, 0.1744], ["O", "4c", 0.2117, 0.2117, 0.8334]], "relaxed_in": "r²SCAN+U (U = 1 eV on Cr and 1.4 eV on Ti)", "starting_structure": "a calculated one from the Alexandria database"}, "ground_state": {"method": "r²SCAN+U", "program": "dft", "energy_above_hull_meV_per_atom": 110, "magnetic_order": "ferromagnetic", "kind_of_order_is_decided_in_this_method": false}, "notes_on_the_results": {"notes": ["By Löwdin's projections, Ga's p orbital along the axis of Vzz holds 0.42 electrons, and the two across it 0.45 each on average. These counts move charge from anions to cations, so they compare only between sites with like neighbours, and to about 0.03 electron. In our tests an imbalance of under 0.2 electron followed the gradient poorly.", "Where the asymmetry is near 1, Vzz's sign and axis say little.", "The remaining notes are on the crystal's structure and ground state.", "The magnetic order is undecided, since the lowest states are too close to rank with confidence.", "The gap depends on the order: in r²SCAN+U and on the same k-points, another state, with opposed spins and no net moment, has a gap of 0.20 eV.", "The electrons with a U may settle in several states, and this is the lowest that a search found in this cell.", "In our tests on oxides of tetravalent or pentavalent Cr, so narrow a gap in r²SCAN with a U was typically a quarter of HSE06's. So it may be several times too narrow, though the only one that we could set against measurement was too wide."]}, "run_times": {"this_property": ["r²SCAN+U single point with electric field gradients, 2 runs (18 atoms, spin-polarised): 38 s (486 k-points) and 68 s (980 k-points) on 16 vCPUs (AMD EPYC).", "r²SCAN+U single point (18 atoms, 512 k-points, spin-polarised): 43 s on 16 vCPUs (AMD EPYC).", "Together these used 40 vCPU-minutes."]}}